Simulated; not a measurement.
{"formula": "Sc3ZnO", "space_group": "C2/m", "property": "electric field gradients and quadrupole couplings", "method": {"name": "r²SCAN", "program": "dft", "known_error": "In our tests on 74 crystals, 83 quadrupole couplings of various elements lay typically 10% from the measured ones, and within 25% four times in five, though small ones can be far off."}, "notes": ["The gradients are for atoms at rest. Vzz is the tensor's principal value of largest size. A coupling is the size of eQVzz/h, for the isotope's tabulated quadrupole moment Q (Stone, IAEA, INDC(NDS)-0833, 2021). A site's number counts its element's sites in the structure's order."], "caution": "Some of these results are doubtful; see the notes after them.", "structure": {"cell": {"a": 11.262, "b": 4.62, "c": 7.216, "beta": 108.86}, "sites": [["Sc", "4i", 0.2096, 0, 0.3576], ["Sc", "4i", 0.2106, 0, 0.8526], ["Sc", "4i", 0.4978, 0, 0.7433], ["Zn", "2a", 0, 0, 0], ["Zn", "2c", 0, 0, 0.5], ["O", "4i", 0.3058, 0, 0.6523]], "relaxed_in": "r²SCAN", "starting_structure": "a calculated one from the Alexandria database"}, "values": {"sites": {"Sc1": {"Vzz_1e21_V_per_m2": -4.31, "asymmetry": 0.47, "Vzz_axis": "towards a neighbouring O", "isotope": "45Sc", "quadrupole_coupling_size_MHz": 22.9, "highest_NQR_line_MHz": 4.8}, "Sc2": {"Vzz_1e21_V_per_m2": -5.56, "asymmetry": 0.34, "Vzz_axis": "towards a neighbouring O", "isotope": "45Sc", "quadrupole_coupling_size_MHz": 29.6, "highest_NQR_line_MHz": 6.26}, "Sc3": {"Vzz_1e21_V_per_m2": -4.6, "asymmetry": 0.12, "Vzz_axis": "towards a neighbouring O", "isotope": "45Sc", "quadrupole_coupling_size_MHz": 24.5, "highest_NQR_line_MHz": 5.24}, "Zn1": {"Vzz_1e21_V_per_m2": 1.25, "asymmetry": 0.25, "isotope": "67Zn", "quadrupole_coupling_size_MHz": 3.69, "highest_NQR_line_MHz": 1.09}, "Zn2": {"Vzz_1e21_V_per_m2": 0.77, "asymmetry": 0.5, "isotope": "67Zn", "quadrupole_coupling_size_MHz": 2.26, "highest_NQR_line_MHz": 0.648}, "O": {"Vzz_1e21_V_per_m2": 3.56, "asymmetry": 0.23, "isotope": "17O", "quadrupole_coupling_size_MHz": 2.21, "highest_NQR_line_MHz": 0.655}}}, "ground_state": {"method": "r²SCAN", "program": "dft", "energy_above_hull_meV_per_atom": 104, "magnetic_order": "none"}, "notes_on_the_results": {"notes": ["At Zn1, Zn2 and O, a coarser mesh of k-points may change the gradient by up to a quarter, or by 0.04 × 10²¹ V/m² where it is small.", "The remaining notes are on the crystal's structure and ground state.", "The crystal lies 104 meV per atom above another structure of this formula, one from OQMD in space group Pm-3m."]}, "run_times": {"this_property": ["r²SCAN single point with electric field gradients, 2 runs (10 atoms): 32 s (1,323 k-points) and 44 s (2,304 k-points) on 16 vCPUs (Intel Xeon)."]}}